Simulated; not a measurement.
{"formula": "VOIBr2", "space_group": "P-1", "property": "magnetic ground state among collinear orders", "method": {"name": "r²SCAN+rVV10", "program": "dft", "known_error": "On insulators without a U in our tests, it told rightly whether a magnet has a net moment or is an antiferromagnet in 124 of 135, missed measured ordered moments by 0.4 μB on average, and gave an order to 9 of 22 that really have none. Its competing phases and elements may have used any of our builds. Put on one zero, their energies agreed within 0.13 meV per atom in nine of ten, but about one magnetic run in fifty ended in another state."}, "notes": ["The values leave out spin–orbit coupling."], "caution": "Some of these results are doubtful; see the notes after them.", "structure": {"cell": {"a": 3.851, "b": 7.003, "c": 10.045, "alpha": 83.43, "beta": 80.06, "gamma": 74.4}, "sites": [["V", "2i", 0.2184, 0.4409, 0.2902], ["O", "2i", 0.3722, 0.5565, 0.6988], ["I", "2i", 0.1056, 0.2453, 0.5452], ["Br", "2i", 0.1024, 0.6729, 0.1076], ["Br", "2i", 0.3241, 0.1341, 0.1999]], "relaxed_in": "r²SCAN+rVV10", "starting_structure": "a calculated one from the Open Quantum Materials Database"}, "values": {"magnetic_order": "none", "kind_of_order_is_decided_in_this_method": true, "net_moment_μB_per_formula_unit": 0.0}, "ground_state": {"method": "r²SCAN+rVV10", "program": "dft", "energy_above_hull_meV_per_atom": 108}, "notes_on_the_results": {"notes": ["The crystal's relaxation began in space group C2/m with 10 atoms in the primitive cell, and didn't keep that symmetry.", "No lower state came from starting with parallel spins.", "In r²SCAN+rVV10, a gap as narrow as this crystal's is often half the real one, or less."]}}